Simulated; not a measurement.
{"formula": "Mo2RhPt6", "space_group": "C2/m", "property": "plasma frequency and Fermi velocity", "method": {"name": "r²SCAN", "program": "The DFT code and BoltzTraP2 26.3.1", "known_error": "In our tests on 28 metals, its plasma frequencies missed the measured ones by 13% in the median and were mostly too high, most of all in the magnets Fe and FeSn, at 1.7 and 2.6 times the measured."}, "notes": ["The sums over the Fermi surface are at 300 K, without spin–orbit coupling. The plasma frequency is Drude's, unscreened. All electrons are taken to have one mean free path λ, which isn't calculated. Correlations that make electrons heavier are left out."], "caution": "Some of these results are doubtful; see the notes after them.", "structure": {"cell": {"a": 8.816, "b": 3.894, "c": 8.335, "beta": 109.14}, "sites": [["Mo", "4i", 0.3329, 0, 0.7744], ["Rh", "2a", 0, 0, 0], ["Pt", "4i", 0.0017, 0, 0.677], ["Pt", "4i", 0.3281, 0, 0.4408], ["Pt", "4i", 0.3321, 0, 0.1048]], "relaxed_in": "r²SCAN", "starting_structure": "a calculated one from the Alexandria database"}, "values": {"plasma_frequency_eV": 3.51, "rms_fermi_velocity_1e5_m_per_s": 3.06, "resistivity_times_mean_free_path_1e-16_ohm_m2": 13.8, "lowest_plasma_frequency_eV": 2.94, "highest_plasma_frequency_eV": 4.3, "resistivity_times_mean_free_path_along_best_axis_1e-16_ohm_m2": 9.98, "resistivity_times_mean_free_path_along_worst_axis_1e-16_ohm_m2": 18.8}, "ground_state": {"method": "r²SCAN", "program": "dft", "energy_above_hull_meV_per_atom": 14, "magnetic_order": "none"}, "notes_on_the_results": {"notes": ["The plasma frequency is 4.30 eV at 14° from c, 3.15 along b and 2.94 at 14° from the normal to the bc plane, with a root mean square of 3.51. On their own k-mesh, these sums have 0.76 states per eV and atom at the Fermi level.", "The resistivity times λ is 9.98 × 10⁻¹⁶ Ω m² at 14° from c, 15.7 along b and 18.8 at 14° from the normal to the bc plane, with a harmonic mean of 13.8.", "A check of the slopes at some points suggests that the interpolation makes the plasma frequency about 3% too low."]}, "run_times": {"this_property": ["r²SCAN single point with band energies, 18 runs (9 atoms, 320 k-points): from 14 s (bands at 164 k-points) to 29 s (bands at 1,179 k-points) on 16 vCPUs (AMD EPYC), summing to 6.7 min.", "BoltzTraP2, band interpolation and Boltzmann transport, 3 runs (9 atoms, 7 bands): from 5 s (164 irreducible k-points) to 10 s (1,101 irreducible k-points) on 4 vCPUs (AMD EPYC), summing to 20 s.", "BoltzTraP2, band interpolation and Boltzmann transport, 2 runs (9 atoms, 7 bands): 34 s (3,232 irreducible k-points) and 5.7 min (9,434 irreducible k-points) on 32 vCPUs (AMD EPYC).", "Together these used 5.2 vCPU-hours."]}}